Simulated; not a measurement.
{"formula": "C7H5BrO2", "space_group": "P2_1/c", "property": "relaxed structure and formation energy", "method": {"name": "r²SCAN+rVV10", "program": "dft", "known_error": "On molecular and organic crystals with hydrogen in our tests, none with a Hubbard U, it put 14 formation energies 0.1 eV per atom below their measured enthalpies, and made volumes 5% too small, on average. Its competing phases and elements may have used any of our builds. Put on one zero, their energies agreed within 0.13 meV per atom in nine of ten, but about one magnetic run in fifty ended in another state."}, "notes": ["The hull is built from a list of measured and predicted phases of these elements, in the same method. Most of those were relaxed by a learned potential and then loosely by DFT, which in a few left the potential's cell as it was.", "The formation energy leaves out zero-point energy, which matters with so much hydrogen.", "The cohesive energy is relative to free atoms, and not to free molecules.", "An organic compound can lie far above the hull and still keep, since its bonds change only over high barriers.", "The groups are judged by their atoms' distances, and leave out bonds to metals.", "A label such as C1 counts that element's sites, in the structure's order.", "The formation energy is relative to graphite, H₂ molecules, O₂ molecules and solid Br₂.", "Our list of phases has no other structure of this formula, so none was compared.", "In a crystal of molecules, the gap in r²SCAN+rVV10 was typically 35 to 45% narrower than by G₀W₀ in our tests."], "values": {"formation_energy_eV_per_atom": -0.281, "energy_above_hull_meV_per_atom": 215, "cohesive_energy_eV_per_atom": 5.14, "band_gap_eV": 3.38, "gap_is_direct": true, "least_direct_gap_eV": 3.38, "density_g_per_cm3": 1.98, "volume_Å3_per_atom": 11.25, "magnetic_order": "none", "covalent_groups_of_non_metals_per_formula_unit": {"C7H5BrO2": 1}, "dimensions_of_bonding": 0, "is_polar": false, "nearest_neighbours_Å": {"H–O": 1.02, "C–H": 1.08, "C–O": 1.23, "C–C": 1.38, "C–Br": 1.9}, "neighbours": {"C1": "2 C at 1.38 and 1.39 Å (122° apart) and 1 Br at 1.90 Å", "C2": "2 O at 1.23 and 1.31 Å (123° apart) and 1 C at 1.48 Å", "C3, C5, C6 and C7": "1 H at 1.08 Å and 2 C at 1.38 to 1.40 Å (C–C–C 118 to 120°)", "C4": "3 C (2 at 1.40 and 1 at 1.48 Å)", "H1": "1 O at 1.02 Å, facing 1 O at 1.56 Å (O–H···O 176°)", "H2, H3, H4 and H5": "1 C at 1.08 Å", "O1": "1 H at 1.02 Å and 1 C at 1.31 Å", "O2": "1 C at 1.23 Å", "Br": "1 C at 1.90 Å"}, "lowest_mixture_of_other_formulas": [{"formula": "C", "share_of_atoms": 0.467}, {"formula": "(H3O)Br·2H2O", "space_group": "Cc", "share_of_atoms": 0.367, "formation_energy_eV_per_atom": -0.978, "structure_is_from": "the Materials Project"}, {"formula": "(H3O)Br", "space_group": "R3m", "share_of_atoms": 0.167, "formation_energy_eV_per_atom": -0.827, "structure_is_from": "the Materials Project"}], "energy_above_that_mixture_meV_per_atom": 215}, "structure": {"cell": {"a": 5.896, "b": 4.645, "c": 25.014, "beta": 99.72}, "sites": [["C", "4e", 0.0293, 0.1836, 0.1646], ["C", "4e", 0.0499, 0.2029, 0.452], ["C", "4e", 0.079, 0.1037, 0.6295], ["C", "4e", 0.0942, -0.0197, 0.4129], ["C", "4e", 0.1868, 0.5578, 0.3408], ["C", "4e", 0.3122, 0.6452, 0.9193], ["C", "4e", 0.3575, 0.6454, 0.383], ["H", "4e", 0.1679, 0.5236, 0.5302], ["H", "4e", 0.2208, 0.1076, 0.8127], ["H", "4e", 0.2478, 0.4937, 0.1342], ["H", "4e", 0.444, 0.5786, 0.9525], ["H", "4e", 0.4748, 0.0445, 0.1123], ["O", "4e", 0.1553, 0.68, 0.558], ["O", "4e", 0.1972, 0.2298, 0.9911], ["Br", "4e", 0.2649, 0.0461, 0.2201]], "relaxed_in": "r²SCAN+rVV10", "before_relaxation": {"source": "a measured one from the Crystallography Open Database", "space_group": "P2_1/c", "cell": {"a": 5.999, "b": 4.706, "c": 25.621, "beta": 101.25}, "sites": [["C", "4e", 0.0274, 0.2147, 0.1646], ["C", "4e", 0.0535, 0.2166, 0.4508], ["C", "4e", 0.0725, 0.081, 0.6298], ["C", "4e", 0.0988, 0.0005, 0.4122], ["C", "4e", 0.1864, 0.5917, 0.3407], ["C", "4e", 0.3131, 0.6235, 0.9182], ["C", "4e", 0.355, 0.6754, 0.3826], ["H", "4e", 0.1494, 0.5563, 0.5324], ["H", "4e", 0.216, 0.0471, 0.816], ["H", "4e", 0.2188, 0.5036, 0.1344], ["H", "4e", 0.4306, 0.5686, 0.9469], ["H", "4e", 0.4982, 0.0926, 0.1132], ["O", "4e", 0.1412, 0.6697, 0.5573], ["O", "4e", 0.2093, 0.2219, 0.9898], ["Br", "4e", 0.2613, 0.0862, 0.2201]]}}, "measured": ["Measured at 200 K: a = 5.999 Å, b = 4.706 Å, c = 25.621 Å and β = 101.25° (Ndima and Betz, Zeitschrift für Kristallographie - New Crystal Structures, 2016; COD 8106873). The relaxed volume is 4.8% smaller. In the measured cell, the relaxed fractional coordinates put every atom but H within 0.19 Å of its measured place, and every H within 0.30 Å. A measured place of H is often rough, above all where it was found with X-rays, which hardly see H and put it too near the atom that it is bonded to."], "notes_on_the_results": {"notes": ["DFT reaches this structure both by itself and after a learned potential has taken the relaxation's first steps. No distortion of lower symmetry was looked for, except any that an order of spins or orbitals brings, so the crystal may be unstable against one.", "The strongest bonds, judged by their lengths, form separate C₇H₅O₂Br groups, and the shortest contact between those is H–O at 1.56 Å. Between atoms other than H it is O–O at 2.57 Å.", "No moments survive from a start with parallel spins.", "The band gap is direct, at the zone-boundary point k = (0.5, 0.5, 0). Here k is in the reciprocal axes of the conventional cell."]}, "run_times": {"relaxation_and_ground_state": ["The learned potential PET-MAD, first guess at the structure, which DFT may not use (60 atoms): 32 s on 4 vCPUs (AMD EPYC).", "r²SCAN+rVV10 single point, 2 runs (60 atoms, 18 k-points, spin-polarised): 15 to 31 s each on 16 vCPUs (Intel Xeon).", "r²SCAN+rVV10 relaxation, 4 runs (60 atoms): from 21 s (18 k-points, 6 steps) to 46 s (18 k-points, 10 steps) on 16 vCPUs (Intel Xeon), summing to 2.2 min.", "r²SCAN+rVV10 single point with band energies, 2 runs (60 atoms, 18 k-points): 24 s (bands at 27 k-points) and 26 s (bands at 53 k-points) on 16 vCPUs (Intel Xeon).", "Together these used 62 vCPU-minutes."]}}